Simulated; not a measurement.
{"series": "Guests making the same hops into vacancies of amorphous Mo₂C, in which only the guest changes", "guest": "Cu", "host": "amorphous Mo₂C", "what": "One Cu atom on a site of Mo, hopping into a vacancy of that site's element beside it. A real glass needn't diffuse by vacancies, which can close up, above all when it's warm.", "method": "Plane-wave PAW DFT in our DFT code, in neutral cells at the host's own lattice, with a Gaussian smearing of 0.1 eV and no vibrational terms. r²SCAN relaxed the atoms to about 0.025 eV/Å, and ran climbing-image elastic bands to 0.06, at the one k-point (¼, ¼, ¼) and without the program's default test that a top has only one unstable direction. Its energies are single points with a search for lower electronic states, on a shifted 2×2×2 mesh, with a smooth cutoff centred on 510 eV, and are extrapolated to no smearing. PBEsol and RPBE have the same structures, scaled to the host's volume in that functional, with no relaxation or search of their own, so a very low barrier can come out negative. They start from r²SCAN's state, or for a foreign guest from V to Ni afresh, with a moment on it.", "search": "The learned potential PET-MAD-S 1.6 tried 24 random vacancies, each with up to three of its nearest like atoms. 24 stayed open at both ends of a hop with a barrier, and each took its easiest such hop. r²SCAN ran 12 of them for the host's own atom, and these are among those that it confirmed. So they aren't a fair sample of all its sites, and probably favour that atom over a guest. A guest starts from that atom's band. The potential also relaxed three bowed paths for it, and r²SCAN ran the lowest that went another way, if that was about as low. Other neighbours' hops, and the vacancy's way back round the guest, weren't tried.", "definitions": "The substitution energy is that of exchanging a host atom for the guest, with both elements as reservoirs. It and the binding count from any lower state to which the host relaxed once its atom was put back (host_settled_by_eV). A vacancy's formation energy is against its own element too. The binding is positive where the guest makes the vacancy cheaper to form. The barrier is the path's top over its start. The activation over the host's own atom is the guest's barrier, less that atom's on the same hop and less the binding. An element's reference is its crystal, relaxed in each functional: face-centred cubic Cu; body-centred cubic Mo. A rate is (kT/h) exp(−barrier/kT), with that prefactor assumed, for a guest that is already at the start. It ignores the hop back, and so is no rate of diffusion. Neighbours lie within 0.45 Å of the sum of the two covalent radii. Charges and volumes are Bader's, and are null where the program warned of unstable basins at or beside the guest, and for Be, whose charges proved erratic. Moments are Hirshfeld's, and in a host that is otherwise no magnet a small one on the cell alone may be an artefact. atoms_near lists those within 3.6 Å of the guest, by their x, y and z from it in Å. band is at the one k-point, and gives each image's distance of the guest from its start in Å, and its energy in eV. Of the other bands, an unfinished one was usually stopped as too high, so its top is no saddle, and one to no well ends under 0.05 eV below its top. band's_warnings are the program's own codes. estimated_change_at_a_relaxed_volume_eV comes from the pressures and the bulk modulus, and isn't included in any value.", "lab_check": "This sort of host hasn't been checked. In metallic glasses, changes between guests in the main method's mean activation over the host's own atom missed those in measured activation energies of diffusion by 105% of their size.", "known_errors": "Sites differ, and one guest's barriers in one host scatter by a median 60% of their mean. A missed path leaves a barrier too high. Twice as many bowed paths from another seed moved 48 barriers by a mean of 0.000 eV (0.0% of their mean size). Going from the one k-point to the mesh moved 1309 barriers of voids and vacancies by a mean of 0.05 eV (5% of their mean size), and a 3×3×3 mesh then moved 16 voids' barriers by a mean of 0.02 eV (1% of their mean size). VASP's r²SCAN, on the same structures, differed from 23 barriers by a mean of 0.005 eV (0.5% of their mean size). The test of a top's order left 13 voids' barriers unchanged, 12 of them in metallic glasses. Three more, in trial cells of nitrides, gave no comparison, as the repeat found a lower start. No larger cell was tried.", "the_host": {"cells": "3 periodic cells with no surface, chosen from four or five for a low energy and no strong Bragg peak, though so small a cell can be partly ordered or demixed. Learned potentials quenched them from the melt (NEP89, under 1 GPa, at about 40 and 200 K/ps). The learned PET-MAD-S 1.6 annealed each briefly and kept whichever of 470 or more local disturbances, swaps of unlike atoms among them, lowered it, and r²SCAN relaxed it to about zero stress. Such a glass can still settle further, and a deposited film can be more porous, less pure or crystalline.", "atoms_in_a_cell": {"C": 36, "Mo": 72}, "in_r²SCAN_without_spin": {"density_g_cm3": 9.02, "one_cell's_rough_bulk_modulus_GPa": 280, "states_at_the_Fermi_level_per_eV_and_atom": 0.53, "mean_Bader_charges_e": {"C": -1.48, "Mo": 0.74}}}, "over_the_hops": {"on_Mo_sites": {"substitution_energy_eV": {"count": 4, "mean": {"r²SCAN": 0.83, "PBEsol": 0.87, "RPBE": 0.82}, "r²SCAN's_range": [0.25, 1.86], "r²SCAN's_standard_error": 0.37, "methods'_agreement_beyond_0.05_eV": {"on_each_member's_sign": {"agree": 4, "disagree": 0}, "on_each_pair's_order": {"agree": 6, "disagree": 0}}}, "binding_to_the_vacancy_eV": {"count": 3, "mean": {"r²SCAN": 0.23, "PBEsol": 0.22, "RPBE": 0.21}, "r²SCAN's_range": [-0.05, 0.41], "r²SCAN's_standard_error": 0.14, "methods'_agreement_beyond_0.05_eV": {"on_each_member's_sign": {"agree": 2, "disagree": 0, "too_close_to_tell": 1}, "on_each_pair's_order": {"agree": 3, "disagree": 0}}}, "barrier_eV": {"count": 3, "mean": {"r²SCAN": 0.44, "PBEsol": 0.45, "RPBE": 0.41}, "r²SCAN's_range": [0.19, 0.66], "r²SCAN's_standard_error": 0.14, "methods'_agreement_beyond_0.05_eV": {"on_each_member's_sign": {"agree": 3, "disagree": 0}, "on_each_pair's_order": {"agree": 3, "disagree": 0}}}, "activation_over_the_host's_own_atom_eV": {"count": 3, "mean": {"r²SCAN": -0.7, "PBEsol": -0.6, "RPBE": -0.7}, "r²SCAN's_range": [-1.79, 0.4], "r²SCAN's_standard_error": 0.63, "methods'_agreement_beyond_0.05_eV": {"on_each_member's_sign": {"agree": 3, "disagree": 0}, "on_each_pair's_order": {"agree": 3, "disagree": 0}}}}}, "hops": [{"hop": 1, "cell": 1, "between_sites_of": "Mo", "doubts": ["Some of these results are doubtful; see the notes after them."], "barrier_eV": {"r²SCAN": 0.66, "PBEsol": 0.67, "RPBE": 0.63}, "end_over_start_eV": {"r²SCAN": 0.63, "PBEsol": 0.63, "RPBE": 0.63}, "substitution_energy_eV": {"r²SCAN": 0.37, "PBEsol": 0.35, "RPBE": 0.38}, "binding_to_the_vacancy_eV": {"r²SCAN": -0.05, "PBEsol": -0.07, "RPBE": -0.05}, "activation_over_the_host's_own_atom_eV": {"r²SCAN": 0.4, "PBEsol": 0.5, "RPBE": 0.34}, "barrier_of_the_host's_own_atom_eV": {"r²SCAN": 0.32, "PBEsol": 0.25, "RPBE": 0.34}, "vacancy's_formation_energy_with_no_guest_eV": {"r²SCAN": 1.56, "PBEsol": 1.97, "RPBE": 1.5}, "log10_of_the_hop's_rate_per_s": {"100 °C": {"r²SCAN": 3.9, "PBEsol": 3.8, "RPBE": 4.3, "spread": 0.5}, "400 °C": {"r²SCAN": 8.2, "PBEsol": 8.1, "RPBE": 8.4, "spread": 0.3}}, "in_r²SCAN": {"with_no_vacancy": {"distance_from_the_site_Å": 0.4, "neighbours": {"C": {"count": 1, "shortest_Å": 2.17, "mean_Å": 2.17}, "Mo": {"count": 10, "shortest_Å": 2.51, "mean_Å": 2.77}}, "charge_e": -0.34, "volume_Å³": 12.8, "moment_μB": 0.0}, "at_the_start": {"neighbours": {"C": {"count": 1, "shortest_Å": 2.02, "mean_Å": 2.02}, "Mo": {"count": 9, "shortest_Å": 2.62, "mean_Å": 2.84}}, "charge_e": -0.14, "volume_Å³": 14.2, "moment_μB": 0.0, "atoms_near": "C 0.72 0.89 1.67; Mo 1.97 -1.73 -0.10; Mo -0.14 1.73 -2.04; Mo 0.38 -1.26 2.35; Mo 1.77 2.06 -0.05; Mo -1.68 -0.57 -2.14; Mo -0.84 -2.69 0.19; C -2.42 -1.46 -0.43; Mo 1.66 -0.35 -2.31; Mo -2.58 -0.77 1.64; Mo 2.65 0.22 1.91; C -1.66 2.74 -0.96"}, "at_the_top": {"neighbours": {"C": {"count": 2, "shortest_Å": 1.93, "mean_Å": 2.13}, "Mo": {"count": 7, "shortest_Å": 2.62, "mean_Å": 2.96}}, "charge_e": 0.22, "volume_Å³": 13.9, "moment_μB": 0.0, "atoms_near": "C 1.38 -0.03 1.35; C -0.99 1.72 -1.22; Mo 0.55 0.78 -2.44; Mo 2.45 1.17 -0.43; Mo -1.99 -1.70 1.31; Mo 0.23 3.02 -0.27; Mo -1.02 -1.51 -2.43; Mo 0.98 -2.17 1.99; C -1.81 -2.40 -0.75; Mo 1.65 2.06 1.88; C -2.49 1.72 1.45; Mo 0.49 0.24 3.36; Mo -2.48 0.83 -2.21; C -0.82 -1.40 3.08; Mo 2.43 -2.57 -0.48"}, "moving_most_across_the_top": "the guest", "at_the_end": {"neighbours": {"C": {"count": 2, "shortest_Å": 1.93, "mean_Å": 2.02}, "Mo": {"count": 6, "shortest_Å": 2.69, "mean_Å": 2.89}}, "charge_e": 0.28, "volume_Å³": 13.3, "moment_μB": 0.0}, "jump_Å": 1.69, "neighbours_left_behind": 6, "other_atoms_that_moved_over_1_Å": [], "band": [[0.0, 0.0], [0.1, 0.04], [0.5, 0.3], [0.8, 0.61], [1.1, 0.7], [1.5, 0.66], [1.7, 0.65]], "moved_with_spin": false, "rise_in_the_cell's_pressure_from_start_to_top_GPa": -0.11, "estimated_change_at_a_relaxed_volume_eV": {"barrier": -0.01}}, "notes_on_the_results": {"doubts": ["The end lies under 0.05 eV below the top, on the band or in the single points, so the guest may fall straight back."]}}, {"hop": 2, "cell": 1, "between_sites_of": "Mo", "doubts": ["Some of these results are doubtful; see the notes after them."], "barrier_eV": {"r²SCAN": 0.19, "PBEsol": 0.26, "RPBE": 0.2}, "end_over_start_eV": {"r²SCAN": 0.14, "PBEsol": 0.14, "RPBE": 0.16}, "substitution_energy_eV": {"r²SCAN": 1.86, "PBEsol": 2.0, "RPBE": 1.83}, "binding_to_the_vacancy_eV": {"r²SCAN": 0.41, "PBEsol": 0.44, "RPBE": 0.38}, "activation_over_the_host's_own_atom_eV": {"r²SCAN": -1.79, "PBEsol": -1.75, "RPBE": -1.74}, "barrier_of_the_host's_own_atom_eV": {"r²SCAN": 1.57, "PBEsol": 1.57, "RPBE": 1.57}, "vacancy's_formation_energy_with_no_guest_eV": {"r²SCAN": 2.3, "PBEsol": 2.8, "RPBE": 2.22}, "log10_of_the_hop's_rate_per_s": {"100 °C": {"r²SCAN": 10.4, "PBEsol": 9.4, "RPBE": 10.2, "spread": 1.0}, "400 °C": {"r²SCAN": 11.8, "PBEsol": 11.2, "RPBE": 11.6, "spread": 0.6}}, "in_r²SCAN": {"with_no_vacancy": {"distance_from_the_site_Å": 0.2, "neighbours": {"C": {"count": 2, "shortest_Å": 2.0, "mean_Å": 2.05}, "Mo": {"count": 10, "shortest_Å": 2.66, "mean_Å": 2.87}}, "charge_e": 0.18, "volume_Å³": 11.2, "moment_μB": 0.0}, "at_the_start": {"neighbours": {"C": {"count": 3, "shortest_Å": 2.16, "mean_Å": 2.29}, "Mo": {"count": 8, "shortest_Å": 2.72, "mean_Å": 2.87}}, "charge_e": 0.27, "volume_Å³": 12.2, "moment_μB": 0.0, "atoms_near": "C 1.51 -0.44 1.48; C -1.49 1.71 -0.58; C -0.58 -1.07 -2.03; C -1.22 -0.31 2.35; Mo -2.31 -0.14 -1.42; Mo 2.73 0.29 -0.07; Mo -1.36 1.78 1.59; Mo -0.96 -2.54 -0.49; Mo 1.15 2.46 0.83; Mo 1.62 -2.38 0.40; Mo 1.51 -1.46 -2.17; Mo -3.00 -0.32 1.14; C 2.27 2.15 -0.87; Mo 0.52 0.90 3.22; Mo 0.54 -1.73 2.93; C -0.13 -3.26 1.46"}, "at_the_top": {"neighbours": {"C": {"count": 3, "shortest_Å": 2.04, "mean_Å": 2.2}, "Mo": {"count": 6, "shortest_Å": 2.66, "mean_Å": 2.85}}, "charge_e": 0.35, "volume_Å³": 12.7, "moment_μB": 0.0, "atoms_near": "C -1.71 1.11 0.15; C -0.71 -1.69 -1.06; C 2.02 1.39 0.01; Mo -2.50 -0.80 -0.48; Mo 2.51 -0.45 0.93; Mo 1.06 1.80 1.78; Mo 1.36 -2.14 -1.24; Mo -1.50 0.96 2.24; C 1.49 -1.20 2.55; C -0.81 1.07 -2.90; Mo -0.91 -1.00 -3.00; Mo -1.11 -3.17 0.43; Mo -1.29 3.21 0.30; Mo -2.50 1.62 -1.82; C 3.21 -1.18 -0.92"}, "moving_most_across_the_top": "the guest", "at_the_end": {"neighbours": {"C": {"count": 3, "shortest_Å": 2.11, "mean_Å": 2.15}, "Mo": {"count": 11, "shortest_Å": 2.92, "mean_Å": 3.03}}, "charge_e": 0.45, "volume_Å³": 11.8, "moment_μB": 0.0}, "jump_Å": 2.31, "neighbours_left_behind": 6, "other_atoms_that_moved_over_1_Å": [], "band": [[0.0, 0.0], [0.2, 0.02], [0.6, 0.05], [0.8, 0.06], [1.2, 0.09], [1.5, 0.07], [2.1, 0.03], [2.3, 0.02]], "moved_with_spin": false, "rise_in_the_cell's_pressure_from_start_to_top_GPa": 0.16, "estimated_change_at_a_relaxed_volume_eV": {"barrier": 0.0}}, "notes_on_the_results": {"doubts": ["The end lies under 0.05 eV below the top, on the band or in the single points, so the guest may fall straight back."]}}, {"hop": 3, "cell": 2, "between_sites_of": "Mo", "barrier_eV": {"r²SCAN": 0.47, "PBEsol": 0.42, "RPBE": 0.38}, "end_over_start_eV": {"r²SCAN": -0.16, "PBEsol": -0.11, "RPBE": -0.12}, "substitution_energy_eV": {"r²SCAN": 0.25, "PBEsol": 0.26, "RPBE": 0.25}, "binding_to_the_vacancy_eV": {"r²SCAN": 0.32, "PBEsol": 0.29, "RPBE": 0.31}, "activation_over_the_host's_own_atom_eV": {"r²SCAN": -0.7, "PBEsol": -0.55, "RPBE": -0.71}, "barrier_of_the_host's_own_atom_eV": {"r²SCAN": 0.85, "PBEsol": 0.68, "RPBE": 0.78}, "vacancy's_formation_energy_with_no_guest_eV": {"r²SCAN": 2.46, "PBEsol": 2.88, "RPBE": 2.36}, "log10_of_the_hop's_rate_per_s": {"100 °C": {"r²SCAN": 6.5, "PBEsol": 7.2, "RPBE": 7.8, "spread": 1.3}, "400 °C": {"r²SCAN": 9.6, "PBEsol": 10.0, "RPBE": 10.3, "spread": 0.7}}, "in_r²SCAN": {"with_no_vacancy": {"distance_from_the_site_Å": 0.1, "neighbours": {"C": {"count": 2, "shortest_Å": 2.09, "mean_Å": 2.26}, "Mo": {"count": 10, "shortest_Å": 2.54, "mean_Å": 2.81}}, "charge_e": -0.15, "volume_Å³": 12.4, "moment_μB": 0.0}, "at_the_start": {"neighbours": {"C": {"count": 2, "shortest_Å": 2.11, "mean_Å": 2.29}, "Mo": {"count": 9, "shortest_Å": 2.54, "mean_Å": 2.83}}, "charge_e": -0.09, "volume_Å³": 14.1, "moment_μB": 0.0, "atoms_near": "C 2.09 0.27 0.12; C -0.37 0.06 2.44; Mo -2.47 -0.14 0.59; Mo 1.59 -0.63 2.10; Mo 1.94 -1.90 -0.24; Mo 0.01 2.40 -1.36; Mo -1.01 -1.99 1.77; Mo 1.87 -0.08 -2.17; Mo 1.63 2.05 1.32; Mo -1.85 0.33 -2.31; C 0.13 1.02 -2.92; Mo -0.94 2.16 2.08; C -3.02 -0.97 -1.15; C 0.12 3.34 0.63"}, "at_the_top": {"neighbours": {"Mo": {"count": 8, "shortest_Å": 2.53, "mean_Å": 2.87}}, "charge_e": -0.08, "volume_Å³": 14.8, "moment_μB": 0.0, "atoms_near": "Mo -2.14 0.71 1.15; Mo 2.24 -1.16 0.29; C 2.33 1.04 0.60; Mo 2.07 0.68 -1.69; Mo -1.71 1.19 -1.82; C -2.75 -0.13 -0.61; Mo -0.90 -1.27 2.38; C 0.31 1.80 -2.38; Mo 1.63 0.19 2.54; C -0.32 0.83 2.94; Mo 0.20 -3.20 0.32; Mo 0.15 3.15 -0.83; C -1.44 -0.52 -2.98; C -0.31 -2.88 -1.69; Mo 1.51 -2.15 -2.31"}, "moving_most_across_the_top": "the guest", "at_the_end": {"neighbours": {"C": {"count": 2, "shortest_Å": 2.13, "mean_Å": 2.17}, "Mo": {"count": 8, "shortest_Å": 2.6, "mean_Å": 2.9}}, "charge_e": 0.11, "volume_Å³": 13.7, "moment_μB": 0.0}, "jump_Å": 2.37, "neighbours_left_behind": 7, "other_atoms_that_moved_over_1_Å": [], "band": [[0.0, 0.0], [0.1, 0.05], [0.5, 0.21], [0.9], [1.2, 0.29], [1.7, 0.04], [2.1, -0.09], [2.3, -0.16], [2.4, -0.18]], "moved_with_spin": false, "rise_in_the_cell's_pressure_from_start_to_top_GPa": -0.17, "estimated_change_at_a_relaxed_volume_eV": {"barrier": -0.01}}}, {"hop": 4, "cell": 3, "between_sites_of": "Mo", "no_barrier": "The guest hardly rests at its start, as its path rises by under 0.05 eV, on the band or in the single points.", "no_binding": "The pair falls from its start with hardly any barrier, so that is no resting place.", "substitution_energy_eV": {"r²SCAN": 0.82, "PBEsol": 0.86, "RPBE": 0.82}, "barrier_of_the_host's_own_atom_eV": {"r²SCAN": 0.75, "PBEsol": 0.71, "RPBE": 0.61}, "vacancy's_formation_energy_with_no_guest_eV": {"r²SCAN": 1.33, "PBEsol": 1.71, "RPBE": 1.27}, "in_r²SCAN": {"with_no_vacancy": {"distance_from_the_site_Å": 0.2, "neighbours": {"C": {"count": 1, "shortest_Å": 2.32, "mean_Å": 2.32}, "Mo": {"count": 10, "shortest_Å": 2.53, "mean_Å": 2.78}}, "charge_e": -0.2, "volume_Å³": 12.1, "moment_μB": 0.0}, "at_the_start": {"neighbours": {"C": {"count": 2, "shortest_Å": 2.05, "mean_Å": 2.05}, "Mo": {"count": 8, "shortest_Å": 2.54, "mean_Å": 2.82}}, "charge_e": 0.03, "volume_Å³": 12.5, "moment_μB": 0.0, "atoms_near": "C 1.10 1.72 -0.17; C -0.95 0.14 1.81; Mo -2.52 0.03 0.36; Mo 1.27 -2.28 0.08; Mo 2.55 0.13 -0.54; Mo -0.52 1.88 -1.74; Mo -0.91 -1.89 1.88; Mo -0.92 2.21 1.82; C 2.08 -1.43 -1.76; Mo -1.45 -0.50 -2.69; Mo -1.67 -2.68 -0.94; C -2.71 -2.02 0.79; Mo 1.54 0.04 -3.23"}}}], "run_times": ["r²SCAN relaxations and elastic bands in our DFT code, for a hop into a vacancy, 8 runs (107 atoms): 26 to 34 s each on one H200.", "searches for lower electronic states, and single points in r²SCAN, PBEsol and RPBE, in our DFT code, 13 runs (107 to 108 atoms): 27 to 101 s each on one H200.", "a search for paths on the learned potential PET-MAD-S 1.6, 4 runs (107 atoms): 318 to 386 s each on 4 vCPUs (AMD EPYC, Intel Xeon).", "r²SCAN relaxations in our DFT code, of a guest on the host's site, 4 runs (108 atoms): 10 to 19 s each on one H200.", "r²SCAN relaxation of an element's crystal in our DFT code, 2 runs (1 atoms): 9 s each on 8 vCPUs (AMD EPYC).", "PBEsol relaxation of an element's crystal in our DFT code, 2 runs (1 atoms): 7 s each on 8 vCPUs (AMD EPYC).", "RPBE relaxation of an element's crystal in our DFT code, 2 runs (1 atoms): 6 to 8 s each on 8 vCPUs (AMD EPYC).", "searches for lower electronic states, and single points in r²SCAN, PBEsol and RPBE, in our DFT code, 2 runs (108 atoms): 29 to 34 s each on one H100."]}